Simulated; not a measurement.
{"formula": "La2W2Si2C", "space_group": "C2/m", "property": "plasma frequency and Fermi velocity", "method": {"name": "r²SCAN", "program": "The DFT code and BoltzTraP2 26.3.1", "known_error": "In our tests on 28 metals, its plasma frequencies missed the measured ones by 13% in the median and were mostly too high, most of all in the magnets Fe and FeSn, at 1.7 and 2.6 times the measured."}, "notes": ["BoltzTraP2 interpolated the bands from 3128 irreducible k-points. The sums over the Fermi surface are at 300 K, without spin–orbit coupling. The plasma frequency is Drude's, unscreened. All electrons are taken to have one mean free path λ, which isn't calculated. Correlations that make electrons heavier are left out."], "values": {"plasma_frequency_eV": 2.32, "rms_fermi_velocity_1e5_m_per_s": 4.08, "resistivity_times_mean_free_path_1e-16_ohm_m2": 39.9, "lowest_plasma_frequency_eV": 2.13, "highest_plasma_frequency_eV": 2.54, "resistivity_times_mean_free_path_along_best_axis_1e-16_ohm_m2": 33.7, "resistivity_times_mean_free_path_along_worst_axis_1e-16_ohm_m2": 44.6}, "structure": {"cell": {"a": 11.303, "b": 3.997, "c": 7.497, "beta": 126.32}, "sites": [["La", "4i", 0.4217, 0, 0.6953], ["W", "4i", 0.2053, 0, 0.0752], ["Si", "4i", 0.1382, 0, 0.6827], ["C", "2a", 0, 0, 0]], "relaxed_in": "r²SCAN", "starting_structure": "a calculated one from the Alexandria database"}, "ground_state": {"method": "r²SCAN", "program": "dft", "energy_above_hull_meV_per_atom": 12, "magnetic_order": "none"}, "notes_on_the_results": {"notes": ["The plasma frequency is 2.54 eV at 16° from the normal to the bc plane, 2.29 along b and 2.13 at 16° from c, with a root mean square of 2.32. On their own k-mesh, these sums have 0.24 states per eV and atom at the Fermi level.", "The resistivity times λ is 33.7 × 10⁻¹⁶ Ω m² at 3° from the normal to the bc plane, 43.3 along b and 44.6 at 3° from c, with a harmonic mean of 39.9."]}, "run_times": {"this_property": ["r²SCAN single point with band energies, 8 runs (7 atoms, 360 k-points): from 10 s (bands at 148 k-points) to 21 s (bands at 1,564 k-points) on 16 vCPUs (AMD EPYC), summing to 2.0 min.", "BoltzTraP2, band interpolation and Boltzmann transport, 4 runs (7 atoms, 3 bands): from 3 s (148 irreducible k-points) to 59 s (3,128 irreducible k-points) on 4 vCPUs (AMD EPYC), summing to 71 s.", "Together these used 37 vCPU-minutes."]}}